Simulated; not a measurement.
{"formula": "MgScHfS4", "space_group": "Imma", "property": "band gap", "method": {"name": "HSE06, without phonons or spin–orbit coupling", "program": "dft", "known_error": "In our tests HSE06 closed several narrow gaps, of up to 0.3 eV, and an optical one of 0.75 eV. A zero can also be false where the real crystal has a lower symmetry."}, "notes": ["The calculation keeps the crystal's symmetry, so it could miss a gap that needs orbitals or charges to order, or atoms to pair."], "values": {"band_gap_eV": 0.0}, "structure": {"cell": {"a": 7.393, "b": 7.594, "c": 10.656}, "sites": [["Mg", "4e", 0, 0.25, 0.6251], ["Sc", "4a", 0, 0, 0], ["Hf", "4c", 0.25, 0.25, 0.25], ["S", "8h", 0, 0.0136, 0.2442], ["S", "8i", 0.2376, 0.25, 0.0099]], "relaxed_in": "r²SCAN", "starting_structure": "a calculated one from the Alexandria database"}, "ground_state": {"method": "r²SCAN", "program": "dft", "energy_above_hull_meV_per_atom": 39, "band_gap_eV": 0.0, "band_gap_with_spin_orbit_eV": 0.0, "magnetic_order": "none"}, "run_times": {"this_property": ["HSE06 single point with band energies (14 atoms, 4×4×4 k-mesh, bands at 4 k-points): 33 s on 16 vCPUs (AMD EPYC)."]}}